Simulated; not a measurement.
{"material": "amorphous Si₇₁P₁₈Li₁₁ oxide", "nominal_atomic_percent": {"Li": 3.76, "O": 65.81, "P": 6.15, "Si": 24.27}, "how_its_cells_were_made": "The learned potential PET-MAD-S 1.6 cooled 6 melts of about 100 atoms (starting temperature 4200 to 4500 K) at 120 K/ps, with its pressure corrected to DFT's, to 45% of their starting temperature, and then to 300 K in a few ps. VASP, in r²SCAN+rVV10 without spin, then relaxed each glass's atoms and volume at 0 K. Springs kept the hot anions from pairing. So fast a quench leaves more disorder than a real glass has, and the composition may really crystallise or unmix.", "cell": "Number 1 of 6. One cell's values scatter about the glass's.", "atoms_in_the_cell": {"Li": 4, "O": 65, "P": 6, "Si": 24}, "structure": {"method": "A learned potential's quench, last relaxed in r²SCAN+rVV10 by our DFT code.", "cubic_cell_side_angstrom": 11.25, "positions_angstrom": {"Li": [[7.2, 7.69, 2.26], [4.5, 8.98, 3.26], [7.47, 7.64, 9.8], [2.88, 1.35, 6.23]], "O": [[5.22, 5.9, 0.01], [2.42, 3.51, 8.66], [9.22, 0.81, 5.33], [0.92, 5.08, 6.77], [7.23, 1.62, 11.22], [8.02, 0.5, 3.02], [8.28, 1.76, 7.57], [4.22, 0.16, 6.04], [3.15, 2.97, 5.57], [1.9, 7.48, 6.46], [3.11, 9.71, 9.04], [6.5, 6.2, 9.06], [2.92, 6.25, 1.41], [5.4, 10.58, 3.93], [0.58, 7.21, 3.1], [3.48, 5.41, 7.03], [2.8, 10.31, 0.32], [8.66, 7.17, 8.26], [7.94, 9.18, 3.13], [10.62, 0.69, 3.07], [1.75, 8.1, 10.69], [7.59, 3.4, 5.79], [0.19, 0.28, 0.54], [3.04, 1.5, 10.35], [0.39, 8.98, 4.8], [8.36, 4.44, 8.05], [5.35, 4.41, 4.86], [7.02, 7.77, 0.27], [4.67, 4.5, 9.28], [8.6, 10.54, 7.52], [5.28, 7.7, 2.16], [3.84, 3.46, 3.05], [2.63, 3.77, 0.71], [2.55, 8.84, 3.45], [5.35, 1.8, 4.46], [11.01, 4.97, 4.44], [0.37, 9.56, 2.38], [6.88, 10.54, 1.23], [7.38, 3.44, 1.84], [10.79, 8.45, 7.22], [9.67, 5.91, 6.39], [0.55, 1.96, 9.75], [9.65, 0.45, 9.79], [7.11, 5.94, 6.2], [2.28, 0.94, 8.01], [6.71, 0.26, 5.89], [9.53, 9.12, 9.49], [5.06, 0.15, 10.96], [4.45, 8.33, 10.85], [0.72, 10.62, 9.34], [6.82, 4.14, 10.5], [7.73, 4.95, 3.76], [11.11, 6.93, 9.34], [1.58, 10.04, 6.87], [0.96, 5.51, 11.24], [2.47, 6.08, 9.25], [7.32, 10.59, 9.85], [9.49, 4.84, 1.95], [5.09, 2.97, 0.74], [2.25, 5.75, 4.57], [9.32, 10.39, 1.4], [1.11, 4.73, 2.33], [10.16, 3.35, 6.47], [9.09, 2.84, 3.52], [3.37, 1.3, 1.6]], "P": [[1.1, 8.65, 3.43], [8.0, 10.37, 2.27], [5.84, 5.27, 10.01], [5.32, 0.31, 5.04], [8.52, 4.08, 2.71], [2.0, 5.15, 1.11]], "Si": [[0.87, 8.7, 6.34], [3.57, 0.47, 0.22], [3.73, 2.88, 1.59], [8.14, 0.5, 6.53], [8.62, 3.22, 7.02], [5.48, 7.51, 0.61], [2.08, 2.06, 9.2], [8.31, 5.9, 7.31], [8.77, 10.51, 9.14], [10.76, 4.79, 6.03], [4.34, 3.13, 4.58], [3.26, 4.87, 8.54], [2.2, 5.9, 6.18], [3.07, 9.05, 10.56], [9.26, 1.25, 3.78], [6.87, 4.7, 5.16], [6.65, 3.04, 0.45], [10.09, 7.91, 8.56], [11.2, 0.52, 10.19], [10.81, 10.87, 1.86], [6.64, 0.11, 11.09], [0.94, 5.68, 3.62], [1.26, 6.68, 10.13], [1.99, 10.61, 8.31]]}}, "density": {"method": "The volume that VASP's r²SCAN+rVV10 gave after the learned potential's quench.", "known_error": "It was 4% from the measured density (root mean square) in 45 oxide glasses and dense films.", "g_per_cm3": 2.25}, "thermal_conductivity": {"method": "Calculated by the harmonic theory of Allen and Feldman, in r²SCAN+rVV10 without spin, by our plane-wave PAW DFT code. That relaxed the cell's atoms again at its volume, to 0.003 eV/Å, and found its force constants by perturbation theory, at 500 eV and Γ. They were interpolated to 4×4×4 wavevectors, with the long-ranged forces of the Born charges. A mode's diffusivity sums its couplings to the others by the heat flux, and we gave that sum's delta function a Gaussian's standard deviation of 1.5 meV, which is four spacings of the lower half of the modes. The modes have Bose–Einstein statistics, and the structure is frozen at every temperature. Anharmonicity, the long free paths of sound waves, any electrons' heat and a film's interfaces are left out.", "known_error": "It usually reads low, and it failed its check on films. For about 55 bulk oxide glasses at room temperature, it gave a median 0.8 of the measured value, and 0.65 to 1.1 for eight in ten. About a quarter of those were measured as diffusivities, which we multiplied by our own heat capacities. For 19 oxide and nitride films the median was 0.8 too, but that range was 0.5 to 1.6, and it predicted the changes between one laboratory's films no better than assuming none. In–Zn and In–Ga–Zn oxides read 0.45 to 0.75, and no oxide of Hf or Zr could be checked. Other temperatures are nearly unchecked, and the cold values can be much lower still, as Si₃N₄'s was at 100 K.", "at_300_k_w_per_m_k": 0.735, "along_x_y_and_z_at_300_k_w_per_m_k": [0.668, 0.799, 0.737], "by_temperature_w_per_m_k": {"100 K": 0.356, "150 K": 0.498, "200 K": 0.6, "250 K": 0.676, "300 K": 0.735, "400 K": 0.817, "500 K": 0.87, "600 K": 0.905}}, "dielectric_response": {"method": "Perturbation theory in r²SCAN+rVV10 by our DFT code, on a shifted 2×2×2 mesh, with the ions' part from the harmonic modes at Γ. One soft mode can dominate that part in a cell.", "known_error": "These weren't themselves checked against measurements. In 356 oxide cells both constants were a median 2% above those of a method in VASP, whose static constant erred by about 25% against measured oxides. That one was 1.6 to 1.8 times too high for five of nine films with much La or Zr, and only 0.4 to 0.6 of the four highest measured constants, those of Nb₂O₅, SrTa₂O₆, LaLuO₃ and a bismuth borate.", "electronic_dielectric_constant": 2.17, "static_dielectric_constant": 4.18, "mean_born_charges_e": {"Li": 1.02, "O": -1.56, "P": 3.38, "Si": 3.2}}, "run_times": ["r²SCAN+rVV10 relaxation, perturbation theory with a field and Allen–Feldman sums in our DFT code (99 atoms): 403 s on 16 vCPUs (AMD EPYC)."]}